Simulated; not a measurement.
{"material": "amorphous Si₅₃N₄₇ at 2.828 g/cm³", "family": "covalent amorphous films", "design": {"base": "Si", "second": "N", "second_percent": 47, "third": null, "third_percent": 0, "fourth": null, "fourth_percent": 0, "packing": 99}, "nominal_atomic_percent": {"N": 47.0, "Si": 53.0}, "method": "One cell of this glass, which learned potentials quenched from the melt and DFT then relaxed. One cell's values scatter about the glass's. Springs hindered gas molecules from forming while it was hot, and where there is Si they also hinder any O from bonding to C or H. The density is an input. So fast a quench leaves far more dangling bonds than a real film has, and the composition may really crystallise or unmix. VASP then calculated the cells in r²SCAN+rVV10 at one k-point, without spin. A cell counts as relaxed if no force is over 0.15 eV/Å. A learned potential proposes how the ions follow a strain or a field, and directions in which it slides are pinned. That can leave one cell's modulus a fifth too high. The moduli are Voigt's averages, an upper bound. Neighbours are counted within 0.4 Å of the sum of their covalent radii but not across four-membered rings, and their means are over the atoms other than hydrogen. The mean bond length averages each kind of bond's median, and leaves out bonds to hydrogen. The formation energy is from the elements' crystals and molecules, whose runs had their own cutoff and k-meshes, with no correction. The electrons' responses are plain r²SCAN's. The spectrum is of independent electrons on a finer mesh, with the empty bands raised by HSE06's shift. The index is at 633 nm, from ε∞ in a finite field, with that spectrum's dispersion. A defect's absorption can pull a cell's index below √ε∞.", "check_against_measurements": {"summary": "Against measurements on deposited films, at their measured densities, this method's mean error, and its root-mean-square error in a change, were: Young's modulus 15% high and 31% (9 cases, and 4 with no value); index 31% high and 76% (10 cases, and 7 with no value); dielectric constant κ 4% low and 23% (13 cases, and 1 with no value). Over amorphous materials of all sorts, they were 1% high and 2% for 50 bond lengths, and 1% high and 13% for 53 coordination numbers. The index did no better than predicting no change. No formation energy or thermal conductivity was compared.", "properties": {"Young's modulus": {"bar": "missed, with an error in a change of 31%, against a bar of 22% and 143% for predicting no change", "least_change_taken_as_resolved": "37%"}, "dielectric constant κ": {"bar": "missed, with an error in a change of 23%, against a bar of 15% and 40% for predicting no change", "least_change_taken_as_resolved": "27%"}, "mean bond length": {"bar": "missed, with an error in a change of 2.7% among films, against a bar of 2% and 22% for predicting no change", "least_change_taken_as_resolved": "4%"}, "mean coordination number": {"bar": "missed, with an error in a change of 13% (15% among films), against a bar of 10% and 69% for predicting no change", "least_change_taken_as_resolved": "17%"}}, "failed": {"refractive index": "an error in a change of 76%, against a bar of 3.5% and 18% for predicting no change"}}, "atoms_in_the_cell": {"N": 46, "Si": 52}, "density_g_per_cm3": 2.828, "youngs_modulus_gpa": 223.984, "mean_coordination": 3.551, "mean_bond_length_angstrom": 1.886, "formation_energy_ev_per_atom": -0.769, "pressure_gpa": -5.027, "bulk_modulus_gpa": 132.987, "shear_modulus_gpa": 91.85, "failures": [], "structure_from_the_learned_potential": {"cubic_cell_side_angstrom": 10.731, "positions_angstrom": {"N": [[6.695, 5.998, 7.896], [6.175, 9.192, 3.137], [9.335, 1.343, 7.887], [10.047, 4.98, 6.699], [9.957, 0.438, 0.526], [8.187, 1.721, 2.754], [4.802, 9.774, 8.081], [7.807, 6.918, 2.84], [5.808, 1.026, 4.639], [8.569, 4.55, 9.221], [8.679, 1.099, 5.252], [0.089, 0.822, 3.205], [2.534, 7.254, 3.802], [8.707, 7.182, 5.458], [1.803, 1.487, 1.045], [0.889, 5.02, 4.381], [2.098, 9.41, 7.284], [6.377, 5.373, 5.087], [5.586, 9.038, 0.315], [0.806, 9.405, 1.253], [2.736, 1.46, 3.774], [4.875, 4.083, 7.25], [8.318, 9.09, 1.074], [0.67, 7.35, 6.039], [2.182, 3.468, 7.055], [4.167, 3.489, 4.794], [0.728, 1.194, 5.975], [8.767, 9.573, 3.78], [7.369, 9.212, 8.97], [5.623, 0.715, 1.816], [1.618, 9.7, 4.616], [3.045, 5.882, 6.131], [7.607, 6.861, 10.558], [4.214, 9.389, 5.171], [2.963, 8.724, 10.083], [6.416, 3.294, 3.218], [8.834, 4.534, 4.182], [9.4, 7.095, 8.276], [9.969, 9.645, 6.293], [1.398, 1.484, 8.739], [6.753, 0.846, 7.357], [3.436, 1.037, 6.41], [3.485, 9.352, 2.257], [6.969, 9.336, 5.981], [7.368, 3.161, 6.658], [8.391, 4.52, 1.497]], "Si": [[1.953, 1.766, 7.082], [5.764, 1.798, 0.414], [1.318, 0.651, 4.41], [7.718, 2.088, 8.088], [4.128, 3.354, 0.946], [9.938, 9.4, 0.39], [1.21, 4.572, 2.698], [0.875, 9.058, 6.055], [9.887, 6.689, 6.646], [3.501, 4.236, 6.231], [7.594, 3.22, 10.106], [5.388, 4.446, 3.956], [4.035, 1.741, 4.904], [9.561, 2.1, 0.15], [1.978, 8.275, 8.655], [4.473, 1.146, 9.372], [7.912, 6.047, 4.406], [5.206, 6.525, 8.775], [2.433, 1.816, 10.15], [10.26, 4.178, 5.157], [1.76, 6.363, 5.088], [0.578, 0.384, 1.564], [10.11, 4.374, 8.373], [7.234, 8.629, 10.508], [6.45, 1.591, 3.018], [6.431, 4.657, 6.733], [10.18, 4.198, 1.115], [8.119, 3.533, 2.941], [2.357, 8.614, 1.033], [10.512, 2.18, 8.83], [2.474, 2.53, 2.34], [4.431, 3.439, 8.815], [9.857, 0.661, 6.434], [2.601, 6.52, 2.17], [9.146, 0.592, 3.658], [6.591, 9.889, 7.684], [7.823, 8.672, 2.671], [4.666, 8.678, 9.588], [7.11, 1.622, 5.854], [5.837, 9.724, 4.746], [5.146, 9.749, 1.834], [3.083, 6.36, 7.838], [4.866, 5.591, 1.911], [8.05, 6.176, 8.985], [2.283, 4.306, 8.727], [0.616, 5.407, 10.108], [10.566, 7.699, 9.468], [7.436, 6.001, 1.366], [5.493, 4.784, 10.372], [3.629, 10.035, 6.754], [8.606, 8.936, 5.422], [3.002, 8.92, 3.927]]}}, "structure_relaxed_by_dft": {"cubic_cell_side_angstrom": 10.731, "positions_angstrom": {"N": [[6.635, 6.01, 7.845], [6.13, 9.202, 3.111], [9.337, 1.377, 7.874], [10.022, 4.988, 6.621], [9.913, 0.428, 0.53], [8.177, 1.748, 2.735], [4.748, 9.978, 8.135], [7.793, 6.953, 2.794], [5.791, 1.046, 4.582], [8.562, 4.568, 9.164], [8.641, 1.084, 5.234], [0.063, 0.775, 3.187], [2.552, 7.294, 3.725], [8.678, 7.207, 5.404], [1.8, 1.366, 1.029], [0.853, 5.124, 4.278], [2.072, 9.442, 7.257], [6.331, 5.39, 5.018], [5.549, 9.011, 0.297], [0.754, 9.351, 1.211], [2.712, 1.472, 3.726], [4.823, 4.083, 7.189], [8.27, 9.088, 1.03], [0.65, 7.383, 5.978], [2.143, 3.517, 6.962], [4.137, 3.52, 4.72], [0.731, 1.137, 5.981], [8.708, 9.599, 3.752], [7.335, 9.238, 8.939], [5.657, 0.707, 1.738], [1.618, 9.715, 4.589], [3.032, 5.938, 6.029], [7.552, 6.864, 10.492], [4.196, 9.431, 5.156], [2.917, 8.717, 10.049], [6.373, 3.31, 3.119], [8.783, 4.576, 4.112], [9.352, 7.113, 8.199], [9.936, 9.666, 6.258], [1.407, 1.56, 8.72], [6.751, 0.88, 7.321], [3.412, 1.089, 6.361], [3.452, 9.404, 2.212], [6.928, 9.359, 5.966], [7.315, 3.186, 6.618], [8.362, 4.548, 1.431]], "Si": [[1.92, 1.821, 7.04], [5.766, 1.713, 0.266], [1.298, 0.666, 4.388], [7.715, 2.13, 8.055], [3.989, 3.166, 0.639], [9.887, 9.396, 0.356], [1.19, 4.594, 2.657], [0.845, 9.089, 6.018], [9.872, 6.68, 6.564], [3.46, 4.282, 6.14], [7.595, 3.229, 10.075], [5.357, 4.472, 3.864], [4.003, 1.781, 4.845], [9.553, 2.103, 0.132], [1.945, 8.28, 8.601], [4.488, 0.95, 9.218], [7.893, 6.061, 4.35], [5.149, 6.505, 8.727], [2.487, 1.606, 10.132], [10.277, 4.043, 5.052], [1.728, 6.408, 4.989], [0.548, 0.324, 1.564], [10.083, 4.401, 8.263], [7.193, 8.621, 10.468], [6.441, 1.613, 2.945], [6.38, 4.677, 6.665], [10.151, 4.222, 1.07], [8.091, 3.567, 2.905], [2.33, 8.607, 1.008], [10.512, 2.223, 8.833], [2.438, 2.511, 2.267], [4.337, 3.377, 8.73], [9.836, 0.685, 6.413], [2.617, 6.525, 2.112], [9.116, 0.609, 3.634], [6.596, 9.94, 7.654], [7.781, 8.693, 2.636], [4.619, 8.666, 9.591], [7.093, 1.646, 5.804], [5.816, 9.758, 4.71], [5.119, 9.769, 1.801], [3.046, 6.401, 7.739], [4.909, 5.634, 1.813], [8.009, 6.18, 8.919], [2.256, 4.412, 8.626], [0.614, 5.398, 10.045], [10.519, 7.687, 9.388], [7.396, 6.032, 1.327], [5.474, 4.713, 10.306], [3.57, 10.102, 6.7], [8.572, 8.952, 5.393], [2.997, 8.951, 3.882]]}}, "run_times": ["melt and quenches on learned NEPs in LAMMPS, and an anneal on PET-MAD-S 1.6, 6 runs (98 to 102 atoms): 4,062 to 4,624 s each on 4 vCPUs (AMD EPYC).", "r²SCAN+rVV10 relaxation in VASP, 6 runs (98 to 102 atoms): 312 to 799 s each on 16 vCPUs (AMD EPYC).", "r²SCAN response to a field in VASP, 4 runs (98 to 102 atoms): 774 to 1,864 s each on 16 vCPUs (AMD EPYC, Intel Xeon).", "r²SCAN+rVV10 force constants in VASP, 4 runs (98 to 102 atoms): 551 to 814 s each on 16 vCPUs (AMD EPYC).", "r²SCAN+rVV10 elastic constants in VASP, 6 runs (98 to 102 atoms): 568 to 1,438 s each on 16 vCPUs (AMD EPYC, Intel Xeon).", "HSE06 levels in VASP, 4 runs (98 to 102 atoms): 99 to 131 s each on 16 vCPUs (AMD EPYC, Intel Xeon).", "r²SCAN optical spectrum in VASP, 4 runs (98 to 102 atoms): 309 to 546 s each on 16 vCPUs (AMD EPYC, Intel Xeon)."]}